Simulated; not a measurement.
{"formula": "Sc4NbRh5", "space_group": "P4/mmm", "property": "Bader charges", "method": {"name": "r²SCAN, with Bader's analysis of the density", "program": "our DFT code", "known_error": "In our tests on over 100 crystals, our DFT code's and VASP's mean charges of an element differed by 0.01 e in the median, and by about 0.3 e at most, in perchlorates, where our DFT code's match a calculation with all the electrons."}, "notes": ["Sites are numbered by element in the order of the structure's list, and are given only where an element's atoms differ by 0.05 e or more.", "A Bader charge is not an oxidation state: in a salt it's usually smaller, and in an alloy it also counts how the atoms share the space.", "Our own script averages the atoms' charges, and gives any maximum of the density on a bond between two like atoms of a non-metal or metalloid to those atoms.", "Electrons between the atoms, as in an electride, count as an atom's unless the density has a maximum there."], "values": {"mean_charges_e": {"Sc": 1.56, "Nb": 1.16, "Rh": -1.48}, "charges_of_unlike_sites_e": {"Rh1": -1.57, "Rh2": -1.35, "Rh3": -1.57}, "mean_basin_volumes_Å3": {"Sc": 10.0, "Nb": 14.2, "Rh": 21.9}}, "structure": {"cell": {"a": 3.151, "c": 16.497}, "sites": [["Sc", "2g", 0, 0, 0.2016], ["Sc", "2g", 0, 0, 0.4004], ["Nb", "1a", 0, 0, 0], ["Rh", "1d", 0.5, 0.5, 0.5], ["Rh", "2h", 0.5, 0.5, 0.1], ["Rh", "2h", 0.5, 0.5, 0.3002]], "relaxed_in": "r²SCAN", "starting_structure": "a calculated one from the Alexandria database"}, "ground_state": {"method": "r²SCAN", "program": "our DFT code", "energy_above_hull_meV_per_atom": 51, "magnetic_order": "none"}, "run_times": {"this_property": ["Our DFT code, r²SCAN single point with Bader charges (10 atoms, 512 k-points): 23 s on 4 vCPUs (AMD EPYC)."]}}